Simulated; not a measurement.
{"formula": "Cs3Ge2Br7", "space_group": "I4/mmm", "property": "refractive index and optical absorption", "method": {"name": "r²SCAN+rVV10 by independent particles, moved to HSE06's gap, without excitons, local fields, phonons or spin–orbit coupling", "program": "dft", "known_error": "In our tests on 54 crystals with direct gaps over 1.2 eV, it missed the refractive index measured below the gap by 3% on average, while Abbe numbers were about a quarter too high, and absorption near the edge was often only half the measured."}, "notes": ["The onsets share the error of HSE06's gap. In our tests on 31 oxides and halides of Zn, Cd, Ga, In, Ge, Sn or Sb, HSE06's gap was nearly always narrower than the measured one, by 0.55 eV on average.", "Coordinates of k are in the reciprocal axes of the conventional cell."], "caution": "Some of these results are doubtful; see the notes after them.", "values": {"refractive_index_at_long_wavelengths": 2.32, "electronic_permittivity": 5.37, "refractive_index_at_589_nm": 2.7, "refractive_index_at_589_nm_by_polarisation": {"across c": 2.89, "along c": 2.3}, "birefringence_at_long_wavelengths": 0.288, "birefringence_at_589_nm": 0.59, "abbe_number": null, "onset_of_direct_absorption_at_1_per_μm_eV": 1.44, "onset_above_band_gap_eV": 0.0, "onset_of_direct_absorption_at_10_per_μm_eV": 2.14, "direct_absorption_at_589_nm_per_μm": 7.1, "efficiency_of_an_ideal_solar_cell_0.5_μm_thick_by_direct_absorption_percent": 32.7}, "structure": {"cell": {"a": 5.484, "c": 28.688}, "sites": [["Cs", "2a", 0, 0, 0], ["Cs", "4e", 0, 0, 0.1813], ["Ge", "4e", 0, 0, 0.4019], ["Br", "2b", 0, 0, 0.5], ["Br", "4e", 0, 0, 0.3061], ["Br", "8g", 0, 0.5, 0.0951]], "relaxed_in": "r²SCAN+rVV10", "starting_structure": "a calculated one from the Alexandria database"}, "ground_state": {"method": "r²SCAN+rVV10", "program": "dft", "energy_above_hull_meV_per_atom": 9, "magnetic_order": "none"}, "notes_on_the_results": {"notes": ["Every transition is moved up by 0.36 eV, which makes the least direct gap 1.44 eV, as in HSE06. That is also its band gap.", "The transition across r²SCAN+rVV10's least direct gap, at the zone-boundary point k = (0.5, 0.5, 0), is allowed: its Kane energy 2|p|²/m is 3.91 eV, as a mean over polarisations (5.9 across c and 0.00 along c). Another strong transition lies only 0.04 eV higher, and isn't counted.", "Some polarisation reaches 1 per μm at 1.44 eV, and at 2.40 eV all of them do, a spread of 0.96 eV. By axis, it is first reached at 1.44 eV across c and 2.40 eV along c.", "Up to 8 eV, the mean ε₂, smoothed by 0.1 eV, has peaks of 4.3 at 2.9 eV, 4.4 at 3.6 eV and 4.6 at 4.7 eV.", "Light of 589 nm lies above the direct gap, so the index there is the real part of a complex one, which we haven't tested and which can change fast with the wavelength. The mean index rises by 0.0135 from 656 to 486 nm, for an Abbe number of 127.2, which doesn't count, since the crystal absorbs at or near those wavelengths.", "Sunlight (AM1.5G) offers 31.3 mA/cm² above the band gap of 1.44 eV, of which a film 500 nm thick on a mirror, with no reflection at its front, absorbs 31.1. With only the radiative loss of a perfect absorber with that gap, a film's efficiency would be 32.7%.", "Spin–orbit coupling, which is left out, narrows the band gap by 0.07 eV, and may move the onsets by as much.", "The remaining notes are on the crystal's structure and ground state.", "At its size, the gap in r²SCAN+rVV10 is typically 20 to 40% too narrow, by our tests, and can be under half the real one."]}, "run_times": {"this_property": ["HSE06 single point with band energies (12 atoms, 49 k-points, bands at 2 k-points): 25 s on 16 vCPUs (Intel Xeon).", "r²SCAN+rVV10 single point with independent-particle optics (12 atoms, 49 k-points, 126 bands, k·p interpolation between the k-points): 39 s on 4 vCPUs (AMD EPYC).", "r²SCAN+rVV10 single point with independent-particle optics (12 atoms, 49 k-points, 1 k-point for the optics, 21 empty bands): 23 s on 4 vCPUs (AMD EPYC).", "Together these used 11 vCPU-minutes."]}}